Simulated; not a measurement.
{"formula": "CaAg4In2", "space_group": "R-3m", "property": "electric field gradients and quadrupole couplings", "method": {"name": "r²SCAN", "program": "dft", "known_error": "In our tests on 74 crystals, 83 quadrupole couplings of various elements lay typically 10% from the measured ones, and within 25% four times in five, though small ones can be far off."}, "notes": ["The gradients are for atoms at rest. Vzz is the tensor's principal value of largest size. A coupling is the size of eQVzz/h, for the isotope's tabulated quadrupole moment Q (Stone, IAEA, INDC(NDS)-0833, 2021). A site's number counts its element's sites in the structure's order.", "Spin–orbit coupling is left out, which can move the gradients at and beside In. In our tests it moved some heavy elements' by next to nothing, and Bi's in Bi₂Se₃ by over half."], "caution": "Some of these results are doubtful; see the notes after them.", "values": {"sites": {"Ca": {"Vzz_1e21_V_per_m2": -1.1, "asymmetry": 0.0, "isotope": "43Ca", "quadrupole_coupling_size_MHz": 1.08, "highest_NQR_line_MHz": 0.232}, "Ag1": {"Vzz_1e21_V_per_m2": 4.69, "asymmetry": 0.0}, "Ag2": {"Vzz_1e21_V_per_m2": 3.73, "asymmetry": 0.0}, "In": {"Vzz_1e21_V_per_m2": 6.23, "asymmetry": 0.0, "Vzz_axis": "along c (towards a neighbouring Ag)", "isotope": "115In", "quadrupole_coupling_size_MHz": 116, "highest_NQR_line_MHz": 19.4}}}, "structure": {"cell": {"a": 4.735, "c": 23.67}, "sites": [["Ca", "3a", 0, 0, 0], ["Ag", "6c", 0, 0, 0.1371], ["Ag", "6c", 0, 0, 0.4365], ["In", "6c", 0, 0, 0.2568]], "relaxed_in": "r²SCAN", "starting_structure": "a calculated one from the Alexandria database"}, "ground_state": {"method": "r²SCAN", "program": "dft", "energy_above_hull_meV_per_atom": 93, "magnetic_order": "none"}, "notes_on_the_results": {"notes": ["By Löwdin's projections, In's p orbital along the axis of Vzz holds 0.82 electrons, and the two across it 0.91 each on average. These counts move charge from anions to cations, so they compare only between sites with like neighbours, and to about 0.03 electron. In our tests an imbalance of under 0.2 electron followed the gradient poorly.", "At Ca, Ag1 and Ag2, a coarser mesh of k-points may change the gradient by up to a quarter, or by 0.04 × 10²¹ V/m² where it is small."]}, "run_times": {"this_property": ["r²SCAN single point with electric field gradients (7 atoms, 2,916 k-points): 13 s on 16 vCPUs (AMD EPYC).", "r²SCAN single point with electric field gradients (7 atoms, 1,323 k-points): 23 s on 4 vCPUs (AMD EPYC).", "r²SCAN single point (7 atoms, 784 k-points): 17 s on 4 vCPUs (AMD EPYC).", "Together these used 6.1 vCPU-minutes."]}}